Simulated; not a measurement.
{"step": "CH2OH* → CHOH* + H*", "face": "Ti₅Si₃(0001)", "about": "Part of a network of reactions for the thermal atomic layer deposition of Ti5Si3 on itself. The slab was cut from the crystal at rev-vdW-DF2's lattice (a = 7.444, c = 5.105 Å), and is 7.7 Å thick, with its lowest 53% of atoms held and Si and Ti outermost. In rev-vdW-DF2 it had the lowest surface energy of 13 endings of 3 low-index faces that aren't polar, each in its smallest cell, at chemical potentials midway between those of the film's equilibria with its two neighbouring solids. It's a magnet in rev-vdW-DF2, with up to 0.3 μB on an atom, and the learned potentials that proposed its structures take no spin. In rev-vdW-DF2's tests of this slab with Cl, CO and an adatom, a finer k-mesh than the energies' moved an energy of adsorption by up to 0.005 eV (0.2%), and more held layers by 0.08 eV (3.8%), where the percentages are of those energies' mean size. The moments lie in the slab's held underside, and the calculated crystal has none. They vary by a few μB a cell with the method and the k-mesh, at little cost in energy. r²SCAN+rVV10 would make the clean slab a stronger magnet, and 10 meV an atom lower than without spin, but that state isn't used.", "method": "Plane-wave PAW DFT in our DFT code. rev-vdW-DF2 made the structures and vibrations, from starts that learned potentials proposed, and r²SCAN+rVV10, optB88-vdW and RPBE are single points on those structures. optB88-vdW is close kin to rev-vdW-DF2, so their agreement shows little, and RPBE has no dispersion, so it binds large fragments too weakly. A star marks what is adsorbed. Each fragment is alone in its cell on a clean face, where a film that grows is crowded and rough. Energies are electronic, with no zero-point energy unless they say so. The slab is Ti54Si36, with its lowest 48 atoms held, in a cell of 1.44 nm² by 22.5 Å, with a dipole correction. Its k-mesh is 2×2 shifted for structures and 3×3 shifted for energies, which are extrapolated from a Gaussian smearing of 0.2 eV. Each energy had a search for lower electronic states. rev-vdW-DF2's also tested for a magnet, and the other methods have spin only where it found one. Wavenumbers are with the slab held still, so by the reduced mass the stretch of a bond to one of its atoms is too low, by up to about half where that atom is much the lighter. Reactants and products are each at their lowest found, and apart, from runs that aren't among those timed here. Atoms count as bonded within 1.22 times the sum of their covalent radii plus 0.1 Å, and hollows of different stacking aren't told apart.", "search": "The learned potential PET-MAD began 18 scans and 40 guesses with the bonds half made, and refined the lowest, which it also tried at 24 other places. Another learned potential climbed from 32 copies of the lowest tops. DFT tried 3 of the lowest paths, and a lower one may exist. Moves between sites and conformers are taken to be faster than the step. One calculator jumped between all these structures, which is the likely cause of any warning on its trajectory's energy.", "known_errors": ["Against 15 barriers of small molecules on Ru, Rh, Ir and NiAl, derived from measurements (three are those of functionals that match molecular beams, one of them RPBE), the mean absolute error was 0.41 eV (46% of the mean size) in rev-vdW-DF2, 0.50 (55%) in r²SCAN+rVV10, 0.35 (39%) in optB88-vdW and 0.16 (18%) in RPBE. On average rev-vdW-DF2 put the 7 from the gas 0.56 eV (77%) too low, the 5 splittings on the surface 0.29 eV (31%) too low and the 3 recombinations 0.28 eV (22%) too high. In rev-vdW-DF2, 29 differences between them of over 0.2 eV (0.87 on average) were 58% off, and 86% had the right sign. So rev-vdW-DF2 missed our pass mark (0.2 eV and 25%, with differences under 50% off and 85% right in sign). RPBE met it. Trends between faces are barely tested. No measured case had a halogen, a precursor or a large ligand, or was on Mo or a silicide.", "A random 162 steps were searched again on PET-MAD alone, about three times as hard and from another seed. In rev-vdW-DF2 its top was over 0.1 eV lower (about 14% of a typical barrier) in 24, and that much higher in 11. Only 10 of the lower ones were converged saddles that lead to the products, and those were at most 0.5 eV lower.", "As a test of the program alone, VASP made r²SCAN+rVV10 single points on the same structures for 1099 steps of smaller fragments without spin. Its barriers differed from our DFT code's by a mean 0.004 eV (0.6% of their mean size), and by at most 0.03."], "outcome": "The top is a saddle that was converged on DFT's forces, with a negative curvature along its mode. DFT relaxations from its two sides gave the structures before and after it. Those could stop at 0.05 eV/Å, so either may be a shelf and no true minimum.", "top_above_the_reactants_eV": {"rev-vdW-DF2": 1.01, "r²SCAN+rVV10": 1.11, "optB88-vdW": 1.03, "RPBE": 1.14, "range": "0.13 eV, 12% of their mean size (0.10 eV without RPBE)"}, "reaction_energy_eV": {"rev-vdW-DF2": -0.71, "r²SCAN+rVV10": -0.76, "optB88-vdW": -0.69, "RPBE": -0.61, "range": "0.15 eV, 22% of their mean size (0.07 eV without RPBE)", "signs": "agree"}, "rates": {"about": "By transition-state theory, at kT/h over the highest in free energy of the top and the two sides, with no tunnelling, diffusion or count of equivalent paths. Where two fragments meet, a constant is per site, and is to be multiplied by both coverages. The adsorbate's atoms vibrate harmonically on a rigid slab, with imaginary modes and those under 50 cm⁻¹ raised to that, which understates the entropy of what is loosely bound.", "°C": [200, 300, 400], "forward": {"rev-vdW-DF2_zero_point_change_to_the_top_eV": -0.18, "rev-vdW-DF2_prefactor_over_the_top_at_300_°C_per_s": "1.0e+13", "log10_rate_constant_per_s": {"rev-vdW-DF2": [4.1, 5.7, 6.9], "r²SCAN+rVV10": [3.0, 4.8, 6.1], "optB88-vdW": [3.8, 5.5, 6.7], "RPBE": [2.7, 4.5, 5.9], "range": [1.4, 1.2, 1.0], "range_without_RPBE": [1.1, 0.9, 0.8]}}, "backward": {"rev-vdW-DF2_zero_point_change_to_the_top_eV": -0.06, "rev-vdW-DF2_prefactor_over_the_top_at_300_°C_per_s": "1.5e+13", "log10_rate_constant_per_s": {"rev-vdW-DF2": [-4.5, -1.3, 0.9], "r²SCAN+rVV10": [-6.2, -2.8, -0.3], "optB88-vdW": [-4.6, -1.4, 0.8], "RPBE": [-4.9, -1.7, 0.5], "range": [1.7, 1.5, 1.2], "range_without_RPBE": [1.7, 1.5, 1.2]}}}, "in_rev-vdW-DF2": {"apart": {"CH2OH*": "C to 3 Ti; O to 1 Ti", "CHOH*": "C to 3 Ti; H to 1 Ti; O to 1 Ti", "H*": "H to 3 Ti"}, "along_the_path": {"before": {"eV_against_the_top_on_the_structures_mesh": -1.01, "parting_C1–H2_Å": 1.13, "bonded": "C to 3 Ti; O to 1 Ti"}, "top": {"eV_against_the_top_on_the_structures_mesh": 0.0, "parting_C1–H2_Å": 1.99, "bonded": "C to 3 Ti; H to 1 Ti (×2); O to 1 Ti"}, "after": {"eV_against_the_top_on_the_structures_mesh": -0.02, "parting_C1–H2_Å": 2.38, "bonded": "C to 3 Ti; H to 1 Ti (×2); O to 1 Ti"}}, "at_the_top": {"bonds_to_the_slab_Å": {"C1–Ti(s)": [2.08, 2.2, 2.28], "H2–Ti(s)": [1.78], "H3–Ti(s)": [2.04], "O4–Ti(s)": [2.15]}, "own_bonds_Å": {"C1–H3": 1.14, "C1–O4": 1.44, "O4–H5": 0.99}, "bader_charge_e": -1.2, "bader_charges_e": {"C1": -0.3, "H2": -0.39, "H3": -0.01, "O4": -1.08, "H5": 0.57}, "work_function_eV": {"clean": 4.54, "with_it": 4.55}, "d_band_centre_of_the_bonded_atoms_when_clean_eV": 0.95, "moment_of_the_cell_μB": {"clean": 2.07, "with_it": 1.89}, "largest_move_of_a_slab_atom_Å": 0.21, "wavenumbers_cm-1": "373i 194 223 284 345 434 526 612 639 925 1152 1299 1450 2594 3418", "structure_Å": "C1 0.00 0.00 1.14; H2 1.50 1.17 1.70; H3 0.16 -0.97 1.72; O4 -0.88 0.81 1.94; H5 -0.35 1.58 2.24; Ti(s) 0.09 -1.57 -0.22; Ti(s) -1.48 1.03 -0.11; Ti(s) 1.64 1.02 -0.07"}}, "doubts": ["Some of these results are doubtful; see the notes after them."], "notes_on_the_results": {"doubts": ["CH2OH* has no spin in r²SCAN+rVV10, which would make the slab a stronger magnet. Its energy includes rev-vdW-DF2's change with spin less the clean slab's, of -0.03 eV.", "CH2OH* had the program's warning on its electronic state: unconfirmed state.", "CHOH* has no spin in r²SCAN+rVV10, which would make the slab a stronger magnet. Its energy includes rev-vdW-DF2's change with spin less the clean slab's, of -0.03 eV.", "CHOH* had the program's warning on its electronic state: unconfirmed state.", "H* has no spin in r²SCAN+rVV10, which would make the slab a stronger magnet. Its energy includes rev-vdW-DF2's change with spin less the clean slab's, of -0.03 eV.", "H* had the program's warning on its electronic state: changed order, unconfirmed state.", "The top has no spin in r²SCAN+rVV10, which would make the slab a stronger magnet. Its energy includes rev-vdW-DF2's change with spin less the clean slab's, of -0.01 eV.", "The top had the program's warning on its electronic state: unconfirmed state."]}, "run_times": ["a search for a fragment's poses with the learned potential PET-MAD (95 atoms): 166 s on 16 vCPUs (AMD EPYC).", "a search for a step's saddles with the learned potential PET-MAD (95 atoms): 730 s on 16 vCPUs (AMD EPYC).", "rev-vdW-DF2 search for a saddle and its ends in our DFT code, with the learned potential PET-MAD choosing the steps, 2 runs (95 atoms): 2,061 to 2,488 s each on 16 vCPUs (Intel Xeon).", "rev-vdW-DF2 relaxation of a slab in our DFT code (90 atoms): 360 s on 16 vCPUs (AMD EPYC).", "rev-vdW-DF2 single point on a slab in our DFT code, with a search for lower electronic states, 5 runs (90 to 95 atoms): 125 to 2,529 s each on 16 vCPUs (AMD EPYC, Intel Xeon).", "r²SCAN+rVV10 single point on a slab in our DFT code, with a search for lower electronic states, 2 runs (90 to 95 atoms): 187 to 501 s each on 16 vCPUs (AMD EPYC, Intel Xeon).", "optB88-vdW single point on a slab in our DFT code, with a search for lower electronic states, 2 runs (90 to 95 atoms): 1,603 to 2,591 s each on 16 vCPUs (Intel Xeon).", "RPBE single point on a slab in our DFT code, with a search for lower electronic states, 2 runs (90 to 95 atoms): 799 to 1,428 s each on 16 vCPUs (AMD EPYC).", "searches for saddles and their ends with a learned potential, and not DFT (95 atoms): 31 s on one shared H100.", "rev-vdW-DF2 force constants of an adsorbate by finite differences in our DFT code (95 atoms): 1,238 s on 16 vCPUs (AMD EPYC)."]}